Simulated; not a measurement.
{"formula": "HfTa8Nb2", "space_group": "C2/m", "property": "optical response and colour of a metal", "method": {"name": "r²SCAN", "program": "dft", "known_error": "In our tests on 21 metals, its reflectance near 633 nm missed the measured one by 4 percentage points in the median, but by 19 to 28 in copper, TiN and AuAl₂, and in an earlier test by 38 in VN."}, "notes": ["The spectrum is that of independent particles, without local fields or spin–orbit coupling. The free electrons' damping isn't calculated, but taken as 0.1 eV. The transitions between bands are smeared by 0.1 eV, and their lifetimes, which would smooth peaks and dips, are left out.", "A reflectance is a flat surface's at normal incidence, and the colour is that of its mirror reflection in daylight. They and ε are means over polarisations. The film is free-standing and has that mean ε, and the sunlight is AM1.5G. The sphere is far smaller than the wavelength, and a value for a range is a mean over photon energy. The dip is the lowest clear local minimum from 390 to 750 nm, and its place is only rough.", "The lowest plasmon is taken as the first energy at which ε₁ rises through zero with an ε₂ under 2, or under 5 if that zero is sharp. The strongest peak of energy loss can lie far higher. Over 8 eV ε₁ often grazes zero, so the plasmon can be many eV wide, and another zero could have counted. Its energy hasn't been tested against measurement."], "structure": {"cell": {"a": 16.976, "b": 3.317, "c": 7.447, "beta": 105.27}, "sites": [["Hf", "2a", 0, 0, 0], ["Ta", "4i", 0.0916, 0, 0.451], ["Ta", "4i", 0.1821, 0, 0.9071], ["Ta", "4i", 0.3574, 0, 0.815], ["Ta", "4i", 0.4537, 0, 0.2854], ["Nb", "4i", 0.2738, 0, 0.3649]], "relaxed_in": "r²SCAN", "starting_structure": "a calculated one from the Alexandria database"}, "values": {"unscreened_plasma_energy_of_free_electrons_eV": 6.1, "least_unscreened_plasma_energy_over_polarisations_eV": 5.31, "polarisation_of_plasmon_and_onset": "in the direction in which the crystal conducts best", "lowest_plasmon_eV": 21.25, "interband_onset_eV": null, "reflectance_percent": {"450 nm": 43, "550 nm": 39, "633 nm": 58, "650 nm": 63}, "permittivity_at_633_nm": {"ε1": -5.7, "ε2": 8.0}, "dip_in_reflectance": {"wavelength_nm": 530, "reflectance_percent": 39}, "interband_ε2": {"0.5 eV": 115, "0.75 eV": 33, "1 eV": 17, "1.25 eV": 13, "1.5 eV": 10, "2 eV": 7.6, "3 eV": 15, "5 eV": 18}, "plasmonic_quality_−ε1/ε2_at_633_nm": 0.71, "colour_CIELAB": {"L*": 71, "a*": 12, "b*": 0, "C*": 12}, "sunlight_absorbed_by_an_opaque_piece_percent": 32, "daylight_through_a_10_nm_film_percent": 42, "width_of_hyperbolic_range_eV": 0.0, "absorption_of_a_small_sphere_in_water_um2_per_um3": {"400 to 700 nm": 19, "700 to 1350 nm": 3.4}, "mean_interband_ε2_from_800_to_2500_nm": 28}, "ground_state": {"method": "r²SCAN", "program": "dft", "energy_above_hull_meV_per_atom": 46, "magnetic_order": "none"}, "notes_on_the_results": {"notes": ["The free electrons' plasma energy is 6.10 eV (7.2 along b, 5.6 perpendicular to the ab plane and 5.3 along a). The plasmon is given for light polarised in the direction in which the crystal conducts best. That polarisation's ε₁ first rises through zero at 2.21 eV, but with an ε₂ of 9.3 that is too damped to count as a plasmon. The lowest zero that is sharp, or has little loss, is the plasmon at 21.25 eV.", "Up to 8 eV, the mean ε₂ of the transitions between bands has local peaks of 15 at 3.3 eV and 19 at 5.4 eV. For light polarised in the direction in which the crystal conducts best, the ε₂ of the transitions between bands is already over 1 at 0.3 eV, the lowest energy that is looked at, so no onset is given. A clear window, in which it stays under 1 just above the plasmon, is looked for only where the plasmon lies under 5 eV.", "At 633 nm, depending on the polarisation, the reflectance runs from 56 to 60%, a contrast of 4 points.", "Between 0.5 and 5 eV, a small sphere of it in water absorbs with its most prominent peak at 2.05 eV, where its cross-section for each volume is 27 μm² per μm³ and ε is −3.5 + 7.7i for the polarisation that absorbs most. The sphere's plasmon needs ε₁ near −3.5 and a small ε₂.", "From 5.16 eV to 5.32 eV, ε₁ is negative for one polarisation and positive for another. But to count as hyperbolic it has to be larger in size than ε₂ in both, and no such range is 0.05 eV wide. Within that stretch it comes nearest at 5.23 eV, where ε is −1.0 + 19i at 30° from a and 0.90 + 18i along b."]}, "run_times": {"this_property": ["r²SCAN single point with independent-particle optics (11 atoms, 405 k-points, 197 bands, k·p interpolation between the k-points): 98 s on 16 vCPUs (AMD EPYC)."]}}